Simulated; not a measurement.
{"defect": "a vacancy of Ge", "place": "2.9 Å into the Si₀.₇₅Ge₀.₂₅ from interface 1, strained Si₀.₇₅Ge₀.₂₅(110) under SiO₂", "stack": "SiO₂ on strained Si₀.₇₅Ge₀.₂₅(110)", "series": ["the vacancy at site 101 in a stack of SiO₂ on Si(110), and in stacks of the same bonding, by the channel's share of Ge"], "model": "The clean cell has 231 atoms and is 10.9 × 11.5 Å in the plane. It repeats 19 Å of Si₀.₇₅Ge₀.₂₅ and 12 Å of amorphous SiO₂, with no vacuum. In the plane the Si₀.₇₅Ge₀.₂₅ has r²SCAN's lattice constant of Si (a = 5.444 Å). The alloy has its share of Ge in each plane, at random, but its atoms that bond to the film's anions are all Si, and so are those that bear H. Its band edges are those of a 16-atom cell, which in r²SCAN lay within 0.06 eV (about 10% of the gap) of the mean of six random 64-atom ones. The film is one small, fully bonded network of about 2.3 g/cm³, which stands in for the glass. The channel's atoms with one, two and three bonds to O number 10, 1 and 0 at interface 1, and 10, 0 and 0 at interface 2. The cell has the bonds of a model of SiO₂ on Si(110). That is one of 48 networks that were annealed by switching bonds under a model of springs, with six H atoms on chosen sorts of site. The learned potential PET-MAD relaxed the lowest, and r²SCAN chose among eight for a low energy, a clean gap, a small field in the channel and a usual density. The cell was aged until 47 anneals and pushes with PET-MAD proposed nothing that r²SCAN put 0.01 eV lower. r²SCAN then relaxed its atoms and its period. A real interface has many local structures, and this is only one.", "method": "Plane-wave PAW DFT in our DFT code, with waves that fade out about a cutoff of 510 eV and end at 561, the one k-point (¼, ¼, ¼) and 0.01 eV of Gaussian smearing. The meta-GGA r²SCAN and the screened hybrid HSE06 each relaxed all the atoms, at a fixed lattice. The learned potential PET-MAD, which knows no charge, relaxed 76 starts near this site and proposed 25 forms. Rough neutral single points, and then the relaxed states' orbitals, suggested which charges could be stable with the Fermi level between about -0.2 and 1.1 eV on HSE06's scale below. No charge past ±4 was tried, nor past ±2 in a cell that differs from the clean one only by an O atom or an added H. r²SCAN relaxed the likeliest forms, and some that were built by rule, with the charge +2, +1, 0, −1, −2, −3 or −4. In each charge that it held, it also relaxed any new form among the lowest two that another learned potential found from those forms and 32 or more distortions. That search had two rounds, whose starts and forms are counted together, repeats included. The second had more and other distortions, and handed up to twice as many forms to r²SCAN. In the end each charge's Gaussian was moved across the layers from the defect's centre, by its fitted dipole over that charge and by 4 Å at most. The dipole was fitted again there, and that correction is the one used unless it gave a lower energy. The forms were then ranked again. HSE06 relaxed the lowest of them and further starts, with the charge +2, +1, 0, −1, −2, −3 or −4. Each charge's lowest state was then solved again, in every functional, with a free spin and a search for lower electronic states. A charge counts only if it stays at the defect. Its periodic images are removed by this study's own solution of Komsa and Pasquarello's model, with a Gaussian charge and a fitted dipole between layers of calculated permittivity, lined up at the far atoms. As a check, HSE06 relaxed each state again in a cell of twice the area, without that search. A layer's band edges are calculated apart, in the same functional on a k-mesh, and lined up by the potential at its inner atoms. They are the bulk material's, and lack a thin layer's confinement, though a monolayer's are those of the lone sheet. A crystal's have r²SCAN's shift from spin–orbit coupling, which nothing else has, and a glass's lie in the tails of its bands. No energy has vibrations or temperature.", "known_errors": "Against 10 measured levels of dangling bonds at Si and SiC under SiO₂, HSE06 was 0.58 eV off on average (28% of the gap). That failed our check, as it did no better between like cases than predicting no change. On Si its +1/0 levels were on average 0.31 eV too low (28%), and its 0/−1 levels 0.13 eV too high (12%). On SiC those of a C adatom over a second-layer C, which may not be the measured centre, were 2.01 eV too high (62%). Against 46 measured levels of main-group defects in bulk crystals, placed in the middle of such stacks' channels, HSE06 gave a value for 43, and was 0.13 eV off on average (7% of the gap). That missed our marks, but beat predicting no change between like cases. Against 24 measured levels of transition metals placed likewise, HSE06 was 0.18 eV off on average (13% of the gap). That passed our check. Against 9 measured levels in insulators, which are less surely assigned, HSE06 gave a value for 7, and was 0.54 eV off on average (8% of the insulator's calculated gap), mostly too low. That missed our marks, but beat predicting no change between like cases. Against 36 measured valence offsets at insulators, HSE06 was 0.73 eV off on average (36% of their size), mostly too low. That missed our marks, but beat predicting no change between like cases. HSE06's isotropic hyperfine couplings were a median of 22% from 9 measured ones. That missed our marks, but beat predicting no change between like cases. A 4×4 k-mesh moved r²SCAN's formation energies of seven defects by up to 0.03 eV (about 1%) in a stack on Si that is 12 Å wide, and a Si vacancy's by 0.18 eV (about 5%) in one of 11 Å. The search for forms had one round unless the method says two, and it can miss a lower one, above all in a glass. After one round, a harder search put some charge over 0.1 eV lower in r²SCAN in 18 of 70 random defects, by 0.55 eV on average (19% of those formation energies) and up to 1.3. After two, a third round did so in 8 of 50 others, by 0.47 eV on average (23% of those formation energies) and up to 1.0. A state with fewer than two unpaired electrons had our DFT code's light search for lower electronic states, and its standard one lowered none of 180 such states. In 139 defects, VASP's r²SCAN levels on the same structures differed by 0.02 eV on average (0.8% of the first layer's HSE06 gap).", "notes": ["In HSE06's charge +2 and −3 every held start rebonded, so that the defect left the site at which it was made, or spread into the glass. A level to a charge that stayed includes that rearrangement, which needn't be undone when the carrier returns.", "In HSE06 charge +1 lies 0.11 eV lower, by its relaxation alone, once the defect has moved to a site nearby, which isn't counted here.", "A cell of twice the area moves HSE06's energy of charge 0 by -0.17 eV, so the values aren't converged to better than that.", "At a level outside the gap of Si₀.₇₅Ge₀.₂₅, one of the two charges would in time give its carrier to those bands. It stays at the defect here, since this thin cell's gap is wider or its own atoms hold it."], "conventions": "Edges, levels and orbitals count from each functional's own valence edge of Si₀.₇₅Ge₀.₂₅, where that layer comes nearest to the defect. A formation energy has the Fermi level there, and exchanges atoms with Ge. A solid element has its r²SCAN structure, a dense k-mesh, and no spin unless it's Cr, Mn, Fe, Co or Ni. Atoms keep their numbers in the clean stack. The near atoms' places count from the defect's centre, with z across the layers. Each is at its periodic image nearest that, so a bond may cross the cell's edge. An IAO charge is an atom's charge in our DFT code's intrinsic atomic orbitals. A distortion includes any shift of whole layers against each other, which so small a cell can exaggerate.", "the_site_in_the_clean_stack_in_HSE06": {"atoms": [{"atom": "Ge101", "bonds_angstrom": ["Si 2.394", "Si 2.401", "Si 2.411", "Ge 2.412"], "bond_angles_degrees": [105.3, 108.8, 109.1, 109.4, 109.4, 114.7], "iao_charge": -0.12}], "distances_between_its_neighbours_angstrom": [3.81, 3.91, 3.92, 3.93, 3.93, 4.05]}, "band_edges_eV": {"HSE06": {"Si₀.₇₅Ge₀.₂₅": {"valence": 0.0, "conduction": 0.9}, "amorphous SiO₂": {"valence": -3.82, "conduction": 3.66}}, "HISS": {"Si₀.₇₅Ge₀.₂₅": {"valence": 0.0, "conduction": 1.16}, "amorphous SiO₂": {"valence": -4.32, "conduction": 4.22}}, "TASK": {"Si₀.₇₅Ge₀.₂₅": {"valence": 0.0, "conduction": 0.82}, "amorphous SiO₂": {"valence": -3.56, "conduction": 4.94}}, "r²SCAN": {"Si₀.₇₅Ge₀.₂₅": {"valence": 0.0, "conduction": 0.55}, "amorphous SiO₂": {"valence": -3.21, "conduction": 3.15}}, "G₀W₀ from HSE06, in the bulk crystal, on HSE06's scale, with no like correction to the defect's levels": {"known_error": "G₀W₀'s edges aren't shown to be better than the hybrids'. It has no vertex terms or vibrations, its gap of Si is 1.41 eV, or 26% over the 1.12 measured at room temperature, and a start from r²SCAN made seven crystals' gaps 6 to 15% narrower.", "Si₀.₇₅Ge₀.₂₅": {"valence": -0.55, "conduction": 0.61}}}, "lowest held charges as the Fermi level rises through the gap of Si₀.₇₅Ge₀.₂₅": {"HSE06": ["0", "−1", "−2"], "HISS": ["0", "−1"], "TASK": ["0", "−1", "−2"], "r²SCAN": ["0", "−1"]}, "charge_transition_levels": [{"charges": "+2/+1", "eV": {"HSE06": -0.3, "HISS": -0.19, "TASK": -0.6, "r²SCAN": -0.42}, "against Si₀.₇₅Ge₀.₂₅": {"under the valence edge": ["HSE06", "HISS", "TASK", "r²SCAN"]}, "in_HSE06": {"both_charges_can_be_the_lowest": true, "mass_weighted_distortion_angstrom_root_u": 13.0, "note": "The two charges differ in their bonds, so the distortion and any relaxation energy include that rebonding, which may have a barrier.", "from the edges of Si₀.₇₅Ge₀.₂₅, eV": {"over_valence": -0.3, "under_conduction": 1.2}, "from the edges of amorphous SiO₂, eV": {"over_valence": 3.52, "under_conduction": 3.96}, "at the fixed atoms of charge +2": {"vertical_level_eV": -0.27}, "eV in a cell of twice the area": -0.22}}, {"charges": "+1/0", "eV": {"HSE06": -0.25, "HISS": -0.05, "TASK": -0.42, "r²SCAN": -0.31}, "against Si₀.₇₅Ge₀.₂₅": {"under the valence edge": ["HSE06", "HISS", "TASK", "r²SCAN"]}, "in_HSE06": {"both_charges_can_be_the_lowest": true, "from the edges of Si₀.₇₅Ge₀.₂₅, eV": {"over_valence": -0.25, "under_conduction": 1.14}, "from the edges of amorphous SiO₂, eV": {"over_valence": 3.57, "under_conduction": 3.91}, "at the fixed atoms of charge +1": {"vertical_level_eV": -0.12, "relaxation_energy_eV": 0.13}, "eV in a cell of twice the area": -0.52}}, {"charges": "0/−1", "eV": {"HSE06": 0.49, "HISS": 0.69, "TASK": 0.39, "r²SCAN": 0.3}, "against Si₀.₇₅Ge₀.₂₅": {"in the gap": ["HSE06", "HISS", "TASK", "r²SCAN"]}, "in_HSE06": {"both_charges_can_be_the_lowest": true, "from the edges of Si₀.₇₅Ge₀.₂₅, eV": {"over_valence": 0.49, "under_conduction": 0.4}, "from the edges of amorphous SiO₂, eV": {"over_valence": 4.31, "under_conduction": 3.16}, "at the fixed atoms of charge 0": {"vertical_level_eV": 0.68, "relaxation_energy_eV": 0.19}, "at the fixed atoms of charge −1": {"vertical_level_eV": 0.35, "relaxation_energy_eV": 0.15}, "eV in a cell of twice the area": 0.67}}, {"charges": "−1/−2", "eV": {"HSE06": 0.81, "HISS": 1.16, "TASK": 0.77, "r²SCAN": 0.59}, "against Si₀.₇₅Ge₀.₂₅": {"in the gap": ["HSE06", "TASK"], "over the conduction edge": ["HISS", "r²SCAN"]}, "in_HSE06": {"both_charges_can_be_the_lowest": true, "note": "The two charges differ in their bonds, so the distortion and any relaxation energy include that rebonding, which may have a barrier.", "from the edges of Si₀.₇₅Ge₀.₂₅, eV": {"over_valence": 0.81, "under_conduction": 0.09}, "from the edges of amorphous SiO₂, eV": {"over_valence": 4.62, "under_conduction": 2.85}, "at the fixed atoms of charge −1": {"vertical_level_eV": 1.1, "relaxation_energy_eV": 0.29}, "at the fixed atoms of charge −2": {"vertical_level_eV": 0.62, "relaxation_energy_eV": 0.18}, "eV in a cell of twice the area": 0.85}}, {"charges": "−2/−3", "eV": {"HSE06": 1.43, "HISS": 1.8, "TASK": 1.31, "r²SCAN": 1.1}, "against Si₀.₇₅Ge₀.₂₅": {"over the conduction edge": ["HSE06", "HISS", "TASK", "r²SCAN"]}, "in_HSE06": {"both_charges_can_be_the_lowest": true, "note": "The two charges differ in their bonds, so the distortion and any relaxation energy include that rebonding, which may have a barrier.", "from the edges of Si₀.₇₅Ge₀.₂₅, eV": {"over_valence": 1.43, "under_conduction": -0.54}, "from the edges of amorphous SiO₂, eV": {"over_valence": 5.25, "under_conduction": 2.22}, "at the fixed atoms of charge −3": {"vertical_level_eV": 1.18}, "eV in a cell of twice the area": 1.41}}], "U = E(q+1) + E(q−1) − 2E(q), in eV, by q": {"0": {"HSE06": 0.74, "HISS": 0.74, "TASK": 0.8, "r²SCAN": 0.61}, "−1": {"HSE06": 0.31, "HISS": 0.47, "TASK": 0.38, "r²SCAN": 0.3}}, "charge_states": [{"charge": "+2", "formation_energy_eV": {"HSE06": 4.09, "HISS": 4.32, "r²SCAN": 4.18}, "in_HSE06": {"net_spin_moment_mu_B": 0, "atoms": [{"atom": "Si98", "bonds_angstrom": {"Si88": 2.335, "Ge106": 2.376, "Si120": 2.397, "Ge89": 2.518}, "bond_angles_degrees": [102.7, 105.6, 107.4, 110.7, 112.7, 116.9], "iao_charge": -0.01, "iao_charge_in_the_clean_stack": -0.03}, {"atom": "Si102", "bonds_angstrom": {"Si107": 2.325, "Si92": 2.348, "Si111": 2.375, "Ge89": 2.46}, "bond_angles_degrees": [104.0, 104.7, 108.3, 110.2, 110.5, 118.7], "iao_charge": -0.03, "iao_charge_in_the_clean_stack": -0.04}, {"atom": "Si112", "bonds_angstrom": {"O161": 1.64, "Si119": 2.333, "Si109": 2.361, "Ge89": 2.469}, "bond_angles_degrees": [101.7, 102.3, 104.0, 111.2, 115.5, 121.7], "iao_charge": 0.56, "iao_charge_in_the_clean_stack": 0.53}, {"atom": "Ge89", "bonds_angstrom": {"Si102": 2.46, "Si112": 2.469, "Si98": 2.518}, "bond_angles_degrees": [95.1, 99.4, 108.4], "iao_charge": -0.15, "iao_charge_in_the_clean_stack": -0.05}, {"atom": "Si80", "bonds_angstrom": {"Si82": 2.306, "Si74": 2.312, "Si64": 2.334}, "bond_angles_degrees": [114.7, 115.4, 115.5], "iao_charge": 0.13, "iao_charge_in_the_clean_stack": 0.02}, {"atom": "Si85", "bonds_angstrom": {"Si79": 2.321, "Si97": 2.33, "Si90": 2.341}, "bond_angles_degrees": [112.9, 115.5, 119.4], "iao_charge": 0.19, "iao_charge_in_the_clean_stack": 0.02}, {"atom": "Ge91", "bonds_angstrom": {"Si94": 2.408, "Si100": 2.417, "Si73": 2.474}, "bond_angles_degrees": [103.5, 105.5, 108.0], "iao_charge": -0.06, "iao_charge_in_the_clean_stack": -0.06}], "distances_across_the_defect_angstrom": {"Si102–Ge89": 2.46, "Si112–Ge89": 2.47, "Si98–Ge89": 2.52, "Si98–Si102": 3.67, "Si98–Si112": 3.8, "Si102–Si112": 4.0}, "new_bonds_angstrom": {"Ge89–Si98": 2.52, "Ge89–Si102": 2.46, "Ge89–Si112": 2.47}, "broken_bonds_angstrom": {"Si80–Ge89": 3.81, "Si85–Ge89": 3.78, "Ge89–Ge91": 3.02}, "largest_move_of_a_host_atom_angstrom": {"within 5 Å": 1.95, "beyond": 0.27}, "localised_orbitals": [{"eV": -0.24, "spin": "both", "filling": 0.0, "share_on_the_near_atoms": 0.51, "largest_shares": {"Si85": 0.27, "Si80": 0.06, "Ge91": 0.05, "Ge89": 0.04}}, {"eV": -0.02, "spin": "both", "filling": 0.0, "share_on_the_near_atoms": 0.5, "largest_shares": {"Si80": 0.29, "Si85": 0.09}}, {"eV": 0.29, "spin": "both", "filling": 0.0, "share_on_the_near_atoms": 0.6, "largest_shares": {"Ge91": 0.17, "Ge89": 0.17, "Si85": 0.06, "Si73": 0.06}}], "included_correction_for_periodic_images_eV": 0.12, "near_atoms_angstrom": {"Ge89": [0.36, -0.12, -0.35], "Si98": [-1.27, 1.79, -0.15], "Si102": [-1.34, -1.88, -0.1], "Si112": [1.55, 0.13, 1.8], "O161": [0.37, 0.58, 2.85], "Ge91": [2.47, -1.73, -1.8], "Si120": [-2.62, 1.87, 1.83], "Si111": [-2.66, -1.91, 1.88], "Si109": [2.68, -1.93, 2.0], "Si107": [-0.13, -3.86, 0.0], "Si88": [-2.77, 1.89, -1.94], "Ge106": [-0.12, 3.87, -0.08], "Si92": [-2.78, -1.9, -1.95], "Si119": [2.91, 2.03, 1.8], "Si137": [-0.2, 1.92, 3.59], "Si85": [2.85, 2.23, -1.97], "Si80": [-0.22, 0.02, -4.12], "Si100": [4.01, -1.84, 0.05], "Si94": [1.25, -3.81, -1.88], "Si82": [-1.42, 1.97, -3.84], "Si74": [-1.45, -1.92, -3.87], "Si97": [4.19, 1.91, -0.1], "Si90": [1.28, 3.97, -1.98], "Si73": [3.88, -1.82, -3.84], "Si79": [3.98, 1.9, -3.97], "Si64": [1.29, 0.02, -5.9]}}, "change of HSE06's formation energy in a cell of twice the area, eV": 0.02}, {"charge": "+1", "formation_energy_eV": {"HSE06": 3.79, "HISS": 4.13, "r²SCAN": 3.76}, "in_HSE06": {"net_spin_moment_mu_B": 1, "atoms": [{"atom": "Si98", "bonds_angstrom": {"Si88": 2.305, "Si120": 2.358, "Ge106": 2.374}, "bond_angles_degrees": [108.9, 109.1, 113.6], "iao_charge": 0.02, "iao_charge_in_the_clean_stack": -0.03}, {"atom": "Si102", "bonds_angstrom": {"Si92": 2.316, "Si107": 2.33, "Si111": 2.334}, "bond_angles_degrees": [108.3, 110.6, 116.1], "iao_charge": -0.06, "iao_charge_in_the_clean_stack": -0.04}, {"atom": "Si112", "bonds_angstrom": {"O161": 1.651, "Si119": 2.351, "Si109": 2.423}, "bond_angles_degrees": [100.0, 114.6, 116.8], "iao_charge": 0.57, "iao_charge_in_the_clean_stack": 0.53}, {"atom": "Ge89", "bonds_angstrom": {"Si85": 2.427, "Ge91": 2.533, "Si80": 2.61}, "bond_angles_degrees": [93.1, 96.6, 101.3], "iao_charge": -0.15, "iao_charge_in_the_clean_stack": -0.05}], "distances_across_the_defect_angstrom": {"Si112–Ge89": 2.83, "Si98–Ge89": 3.41, "Si102–Ge89": 3.69, "Si98–Si112": 3.81, "Si98–Si102": 3.87, "Si102–Si112": 4.07}, "largest_move_of_a_host_atom_angstrom": {"within 5 Å": 0.73, "beyond": 0.44}, "hirshfeld_spins": {"Si102": 0.38}, "hyperfine_couplings_MHz": [{"atom": "Si102", "isotope": "Si-29", "isotropic": -171.7, "principal_values": [-268.2, -124.0, -122.9]}, {"atom": "Si93", "isotope": "Si-29", "isotropic": -34.6, "principal_values": [-41.1, -31.8, -31.1]}, {"atom": "Si112", "isotope": "Si-29", "isotropic": -22.6, "principal_values": [-33.9, -17.5, -16.4]}, {"atom": "Si98", "isotope": "Si-29", "isotropic": -9.7, "principal_values": [-22.0, -8.5, 1.4]}], "localised_orbitals": [{"eV": -0.7, "spin": "up", "filling": 1.0, "share_on_the_near_atoms": 0.4, "largest_shares": {"Si102": 0.16, "Ge89": 0.03, "Si112": 0.03, "Si98": 0.02}}, {"eV": -0.13, "spin": "down", "filling": 0.0, "share_on_the_near_atoms": 0.56, "largest_shares": {"Si98": 0.17, "Si102": 0.08, "Si112": 0.06, "Ge89": 0.04}}, {"eV": 0.14, "spin": "up", "filling": 0.0, "share_on_the_near_atoms": 0.65, "largest_shares": {"Si98": 0.24, "Si102": 0.1, "Si112": 0.05, "Si108": 0.05}}, {"eV": 0.54, "spin": "down", "filling": 0.0, "share_on_the_near_atoms": 0.68, "largest_shares": {"Si102": 0.28, "Si98": 0.08, "Si108": 0.05, "Si107": 0.04}}], "included_correction_for_periodic_images_eV": 0.02, "near_atoms_angstrom": {"Ge89": [1.18, 0.16, -1.33], "Si112": [1.54, 0.22, 1.48], "Si98": [-1.47, 1.93, -0.1], "Si102": [-1.56, -1.94, -0.03], "O161": [0.33, 0.63, 2.52], "Si80": [-0.04, 0.05, -3.63], "Ge91": [2.63, -1.85, -1.84], "Si109": [2.65, -1.9, 1.87], "Si107": [-0.13, -3.79, -0.03], "Si120": [-2.69, 1.88, 1.91], "Si85": [2.67, 1.99, -1.89], "Ge106": [-0.12, 3.88, -0.13], "Si111": [-2.76, -1.94, 1.97], "Si88": [-2.79, 1.89, -1.99], "Si92": [-2.82, -1.89, -1.98], "Si137": [-0.16, 1.88, 3.46], "Si119": [2.93, 2.1, 1.71]}}, "change of HSE06's formation energy in a cell of twice the area, eV": 0.1}, {"charge": "0", "formation_energy_eV": {"HSE06": 3.54, "HISS": 4.08, "r²SCAN": 3.45}, "in_HSE06": {"net_spin_moment_mu_B": 0, "atoms": [{"atom": "Si98", "bonds_angstrom": {"Si88": 2.319, "Si120": 2.357, "Ge106": 2.507}, "bond_angles_degrees": [99.5, 102.0, 112.6], "iao_charge": -0.04, "iao_charge_in_the_clean_stack": -0.03}, {"atom": "Si102", "bonds_angstrom": {"Si92": 2.334, "Si111": 2.35, "Si107": 2.439}, "bond_angles_degrees": [100.5, 101.0, 111.7], "iao_charge": -0.11, "iao_charge_in_the_clean_stack": -0.04}, {"atom": "Si112", "bonds_angstrom": {"O161": 1.666, "Si119": 2.341, "Si109": 2.412}, "bond_angles_degrees": [99.5, 114.5, 115.9], "iao_charge": 0.52, "iao_charge_in_the_clean_stack": 0.53}, {"atom": "Ge89", "bonds_angstrom": {"Si85": 2.401, "Ge91": 2.471, "Si80": 2.597}, "bond_angles_degrees": [95.0, 97.0, 105.4], "iao_charge": -0.1, "iao_charge_in_the_clean_stack": -0.05}], "distances_across_the_defect_angstrom": {"Si112–Ge89": 2.79, "Si98–Si102": 3.16, "Si98–Ge89": 3.46, "Si102–Ge89": 3.58, "Si98–Si112": 3.68, "Si102–Si112": 3.85}, "largest_move_of_a_host_atom_angstrom": {"within 5 Å": 0.67, "beyond": 0.49}, "localised_orbitals": [{"eV": 0.61, "spin": "both", "filling": 0.0, "share_on_the_near_atoms": 0.66, "largest_shares": {"Si98": 0.19, "Si102": 0.17, "Si108": 0.07, "Ge106": 0.07}}, {"eV": 1.1, "spin": "both", "filling": 0.0, "share_on_the_near_atoms": 0.56, "largest_shares": {"Ge89": 0.14, "Si112": 0.12, "Si80": 0.1, "Si64": 0.06}}], "included_correction_for_periodic_images_eV": 0.0, "near_atoms_angstrom": {"Ge89": [1.33, 0.12, -1.36], "Si112": [1.57, 0.22, 1.42], "Si102": [-1.52, -1.57, -0.01], "Si98": [-1.52, 1.59, -0.04], "O161": [0.33, 0.62, 2.46], "Si80": [-0.02, 0.05, -3.58], "Si107": [-0.19, -3.62, -0.03], "Ge106": [-0.19, 3.71, -0.12], "Si109": [2.66, -1.89, 1.86], "Ge91": [2.69, -1.88, -1.86], "Si120": [-2.76, 1.86, 1.95], "Si85": [2.72, 1.99, -1.92], "Si111": [-2.78, -1.9, 1.95], "Si92": [-2.82, -1.87, -1.93], "Si137": [-0.17, 1.85, 3.43], "Si88": [-2.82, 1.88, -1.94], "Si119": [2.94, 2.09, 1.71]}}, "change of HSE06's formation energy in a cell of twice the area, eV": -0.17, "higher_forms_without_the_electronic_search": {"r²SCAN": [{"eV_higher": 0.45, "net_spin_moment_mu_B": 0}]}}, {"charge": "−1", "formation_energy_eV": {"HSE06": 4.03, "HISS": 4.77, "r²SCAN": 3.74}, "in_HSE06": {"net_spin_moment_mu_B": 1, "atoms": [{"atom": "Si98", "bonds_angstrom": {"Si88": 2.32, "Si120": 2.366, "Ge106": 2.437}, "bond_angles_degrees": [100.5, 101.0, 107.1], "iao_charge": -0.14, "iao_charge_in_the_clean_stack": -0.03}, {"atom": "Si102", "bonds_angstrom": {"Si92": 2.336, "Si111": 2.348, "Si107": 2.371}, "bond_angles_degrees": [101.0, 102.1, 108.5], "iao_charge": -0.21, "iao_charge_in_the_clean_stack": -0.04}, {"atom": "Si112", "bonds_angstrom": {"O161": 1.666, "Si119": 2.338, "Si109": 2.397}, "bond_angles_degrees": [99.2, 115.0, 115.5], "iao_charge": 0.52, "iao_charge_in_the_clean_stack": 0.53}, {"atom": "Ge89", "bonds_angstrom": {"Si85": 2.418, "Ge91": 2.496, "Si80": 2.617}, "bond_angles_degrees": [92.8, 95.5, 102.5], "iao_charge": -0.05, "iao_charge_in_the_clean_stack": -0.05}], "distances_across_the_defect_angstrom": {"Si112–Ge89": 2.73, "Si98–Ge89": 3.23, "Si98–Si102": 3.29, "Si102–Ge89": 3.46, "Si98–Si112": 3.62, "Si102–Si112": 3.82}, "largest_move_of_a_host_atom_angstrom": {"within 5 Å": 0.76, "beyond": 0.77}, "hirshfeld_spins": {"Si102": 0.23, "Si98": 0.21, "Si108": 0.07, "Ge106": 0.07}, "hyperfine_couplings_MHz": [{"atom": "Si98", "isotope": "Si-29", "isotropic": -326.3, "principal_values": [-371.6, -304.0, -303.3]}, {"atom": "Si102", "isotope": "Si-29", "isotropic": -305.6, "principal_values": [-355.2, -281.4, -280.2]}, {"atom": "Si108", "isotope": "Si-29", "isotropic": -83.4, "principal_values": [-90.7, -83.5, -76.1]}, {"atom": "Si107", "isotope": "Si-29", "isotropic": -47.5, "principal_values": [-54.4, -45.8, -42.4]}], "localised_orbitals": [{"eV": -0.13, "spin": "up", "filling": 1.0, "share_on_the_near_atoms": 0.47, "largest_shares": {"Si102": 0.14, "Ge89": 0.05, "Si112": 0.04, "Si80": 0.03}}, {"eV": 0.06, "spin": "down", "filling": 1.0, "share_on_the_near_atoms": 0.58, "largest_shares": {"Si102": 0.14, "Si98": 0.08, "Si112": 0.06, "Ge89": 0.05}}, {"eV": 0.41, "spin": "up", "filling": 1.0, "share_on_the_near_atoms": 0.65, "largest_shares": {"Si98": 0.18, "Si102": 0.15, "Si108": 0.06, "Ge106": 0.06}}, {"eV": 1.08, "spin": "down", "filling": 0.0, "share_on_the_near_atoms": 0.64, "largest_shares": {"Si102": 0.16, "Si98": 0.12, "Si108": 0.05, "Ge106": 0.05}}, {"eV": 1.31, "spin": "up", "filling": 0.0, "share_on_the_near_atoms": 0.48, "largest_shares": {"Ge89": 0.12, "Si80": 0.09, "Si112": 0.09, "Si64": 0.05}}, {"eV": 1.38, "spin": "down", "filling": 0.0, "share_on_the_near_atoms": 0.47, "largest_shares": {"Ge89": 0.09, "Si98": 0.07, "Si80": 0.06, "Si112": 0.06}}], "included_correction_for_periodic_images_eV": 0.02, "near_atoms_angstrom": {"Ge89": [1.24, 0.14, -1.28], "Si98": [-1.37, 1.64, -0.1], "Si112": [1.58, 0.2, 1.43], "Si102": [-1.43, -1.65, -0.01], "O161": [0.36, 0.6, 2.48], "Si80": [-0.03, 0.05, -3.57], "Si107": [-0.21, -3.69, -0.03], "Ge91": [2.64, -1.85, -1.83], "Si120": [-2.68, 1.86, 1.86], "Si109": [2.66, -1.9, 1.86], "Ge106": [-0.21, 3.78, -0.13], "Si85": [2.69, 1.98, -1.9], "Si111": [-2.74, -1.93, 1.91], "Si92": [-2.8, -1.89, -1.89], "Si88": [-2.79, 1.9, -1.91], "Si137": [-0.16, 1.85, 3.41], "Si119": [2.94, 2.08, 1.7]}}, "change of HSE06's formation energy in a cell of twice the area, eV": 0.01, "higher_forms_without_the_electronic_search": {"r²SCAN": [{"eV_higher": 0.15, "net_spin_moment_mu_B": 1}, {"eV_higher": 0.21, "net_spin_moment_mu_B": 1, "new_bonds_angstrom": {"Si98–Si112": 2.58, "Si109–O161": 1.66, "Si112–Si137": 2.36}, "broken_bonds_angstrom": {"Si109–Si112": 3.2, "Si137–O161": 3.5}}, {"eV_higher": 1.3, "net_spin_moment_mu_B": 1, "new_bonds_angstrom": {"Si73–Ge89": 2.58}, "broken_bonds_angstrom": {"Si73–Ge91": 3.82}}]}}, {"charge": "−2", "formation_energy_eV": {"HSE06": 4.84, "HISS": 5.92, "r²SCAN": 4.34}, "in_HSE06": {"net_spin_moment_mu_B": 0, "atoms": [{"atom": "Si98", "bonds_angstrom": {"Si88": 2.342, "Ge106": 2.392, "Si120": 2.405, "Ge89": 2.64}, "bond_angles_degrees": [99.3, 99.6, 102.0, 104.8, 112.7, 134.3], "iao_charge": -0.06, "iao_charge_in_the_clean_stack": -0.03}, {"atom": "Si102", "bonds_angstrom": {"Si107": 2.331, "Si92": 2.349, "Si111": 2.351}, "bond_angles_degrees": [99.3, 103.2, 105.1], "iao_charge": -0.3, "iao_charge_in_the_clean_stack": -0.04}, {"atom": "Si112", "bonds_angstrom": {"O161": 1.67, "Si119": 2.318, "Si109": 2.36, "Ge89": 2.601}, "bond_angles_degrees": [100.3, 101.9, 107.7, 114.8, 115.3, 116.0], "iao_charge": 0.45, "iao_charge_in_the_clean_stack": 0.53}, {"atom": "Ge89", "bonds_angstrom": {"Si85": 2.487, "Si112": 2.601, "Ge91": 2.634, "Si98": 2.64}, "bond_angles_degrees": [88.0, 91.5, 96.2, 101.0, 104.7, 162.2], "iao_charge": -0.01, "iao_charge_in_the_clean_stack": -0.05}, {"atom": "Si80", "bonds_angstrom": {"Si82": 2.328, "Si74": 2.348, "Si64": 2.394}, "bond_angles_degrees": [102.8, 103.5, 104.7], "iao_charge": -0.15, "iao_charge_in_the_clean_stack": 0.02}], "distances_across_the_defect_angstrom": {"Si112–Ge89": 2.6, "Si98–Ge89": 2.64, "Si102–Ge89": 3.14, "Si98–Si102": 3.41, "Si98–Si112": 3.64, "Si102–Si112": 3.83}, "new_bonds_angstrom": {"Ge89–Si98": 2.64, "Ge89–Si112": 2.6}, "broken_bonds_angstrom": {"Si80–Ge89": 2.84}, "largest_move_of_a_host_atom_angstrom": {"within 5 Å": 1.15, "beyond": 0.83}, "localised_orbitals": [{"eV": 0.47, "spin": "both", "filling": 1.0, "share_on_the_near_atoms": 0.63, "largest_shares": {"Si102": 0.17, "Si80": 0.11, "Si85": 0.06, "Si112": 0.06}}, {"eV": 0.67, "spin": "both", "filling": 1.0, "share_on_the_near_atoms": 0.6, "largest_shares": {"Si102": 0.12, "Si80": 0.09, "Si98": 0.07, "Ge91": 0.06}}], "included_correction_for_periodic_images_eV": 0.1, "near_atoms_angstrom": {"Ge89": [0.95, 0.28, -0.97], "Si98": [-1.16, 1.7, -0.26], "Si102": [-1.31, -1.7, -0.05], "Si112": [1.62, 0.18, 1.54], "O161": [0.4, 0.58, 2.61], "Ge91": [2.48, -1.72, -1.75], "Si120": [-2.53, 1.79, 1.71], "Si80": [0.0, 0.06, -3.64], "Si85": [2.58, 1.95, -1.84], "Si107": [-0.2, -3.75, -0.01], "Si109": [2.69, -1.88, 1.92], "Si111": [-2.69, -1.98, 1.84], "Si92": [-2.76, -1.9, -1.89], "Si88": [-2.74, 1.88, -1.97], "Ge106": [-0.15, 3.87, -0.13], "Si137": [-0.14, 1.87, 3.44], "Si119": [2.98, 2.05, 1.74], "Si74": [-1.42, -1.81, -3.81], "Si82": [-1.41, 1.9, -3.88], "Si64": [1.2, 0.04, -5.71]}}, "change of HSE06's formation energy in a cell of twice the area, eV": 0.05, "higher_forms_without_the_electronic_search": {"r²SCAN": [{"eV_higher": 1.31, "net_spin_moment_mu_B": 0, "new_bonds_angstrom": {"Si85–Si98": 2.58, "Si85–Si112": 2.44, "Ge89–Si102": 2.59}, "broken_bonds_angstrom": {"Si79–Si85": 4.01, "Si85–Si97": 2.7}}, {"eV_higher": 1.46, "net_spin_moment_mu_B": 0, "new_bonds_angstrom": {"Si73–Ge89": 2.59, "Ge91–Si112": 2.61}, "broken_bonds_angstrom": {"Si73–Ge91": 4.02}}]}}, {"charge": "−3", "formation_energy_eV": {"HSE06": 6.27, "HISS": 7.72, "r²SCAN": 5.44}, "in_HSE06": {"net_spin_moment_mu_B": 1, "atoms": [{"atom": "Si98", "bonds_angstrom": {"Si88": 2.346, "Si120": 2.363, "Ge106": 2.379, "Ge89": 2.483}, "bond_angles_degrees": [105.0, 105.4, 106.5, 107.4, 109.0, 122.5], "iao_charge": -0.07, "iao_charge_in_the_clean_stack": -0.03}, {"atom": "Si102", "bonds_angstrom": {"Si107": 2.335, "Si92": 2.361, "Si111": 2.375, "Ge89": 2.549}, "bond_angles_degrees": [102.8, 105.8, 106.1, 107.7, 110.2, 122.9], "iao_charge": -0.09, "iao_charge_in_the_clean_stack": -0.04}, {"atom": "Si112", "bonds_angstrom": {"O161": 1.669, "Si119": 2.328, "Si109": 2.37, "Ge89": 2.46}, "bond_angles_degrees": [102.2, 104.9, 106.4, 111.7, 112.5, 118.6], "iao_charge": 0.46, "iao_charge_in_the_clean_stack": 0.53}, {"atom": "Ge89", "bonds_angstrom": {"Si112": 2.46, "Si98": 2.483, "Si102": 2.549}, "bond_angles_degrees": [91.2, 99.3, 100.9], "iao_charge": -0.14, "iao_charge_in_the_clean_stack": -0.05}, {"atom": "Si80", "bonds_angstrom": {"Si82": 2.356, "Si64": 2.357, "Si74": 2.36}, "bond_angles_degrees": [99.4, 102.1, 102.7], "iao_charge": -0.2, "iao_charge_in_the_clean_stack": 0.02}, {"atom": "Si85", "bonds_angstrom": {"Si90": 2.367, "Si97": 2.402, "Si79": 2.411}, "bond_angles_degrees": [95.9, 99.5, 103.9], "iao_charge": -0.1, "iao_charge_in_the_clean_stack": 0.02}, {"atom": "Ge91", "bonds_angstrom": {"Si94": 2.423, "Si73": 2.464, "Si100": 2.467}, "bond_angles_degrees": [99.0, 99.2, 100.5], "iao_charge": -0.21, "iao_charge_in_the_clean_stack": -0.06}], "distances_across_the_defect_angstrom": {"Si112–Ge89": 2.46, "Si98–Ge89": 2.48, "Si102–Ge89": 2.55, "Si98–Si102": 3.6, "Si98–Si112": 3.77, "Si102–Si112": 3.86}, "new_bonds_angstrom": {"Ge89–Si98": 2.48, "Ge89–Si102": 2.55, "Ge89–Si112": 2.46}, "broken_bonds_angstrom": {"Si80–Ge89": 3.24, "Si85–Ge89": 2.88, "Ge89–Ge91": 2.97}, "largest_move_of_a_host_atom_angstrom": {"within 5 Å": 1.81, "beyond": 0.82}, "hirshfeld_spins": {"Ge89": 0.19, "Si85": 0.14, "Si102": 0.07, "Ge91": 0.07}, "hyperfine_couplings_MHz": [{"atom": "Si85", "isotope": "Si-29", "isotropic": -277.8, "principal_values": [-303.8, -266.6, -263.1]}, {"atom": "Ge89", "isotope": "Ge-73", "isotropic": -285.3, "principal_values": [-299.1, -279.4, -277.5]}, {"atom": "Si102", "isotope": "Si-29", "isotropic": -77.4, "principal_values": [-91.3, -71.9, -68.9]}, {"atom": "Si79", "isotope": "Si-29", "isotropic": -53.5, "principal_values": [-62.1, -50.4, -48.0]}], "localised_orbitals": [{"eV": 0.93, "spin": "down", "filling": 1.0, "share_on_the_near_atoms": 0.5, "largest_shares": {"Si80": 0.23, "Si85": 0.08, "Ge89": 0.05, "Si64": 0.04}}, {"eV": 0.95, "spin": "up", "filling": 1.0, "share_on_the_near_atoms": 0.49, "largest_shares": {"Si80": 0.13, "Ge91": 0.08, "Si85": 0.07, "Ge89": 0.07}}, {"eV": 1.07, "spin": "down", "filling": 1.0, "share_on_the_near_atoms": 0.46, "largest_shares": {"Ge91": 0.15, "Si85": 0.09, "Si80": 0.06, "Si94": 0.05}}, {"eV": 1.21, "spin": "up", "filling": 1.0, "share_on_the_near_atoms": 0.56, "largest_shares": {"Ge89": 0.14, "Ge91": 0.1, "Si85": 0.09, "Si98": 0.05}}], "included_correction_for_periodic_images_eV": 0.25, "near_atoms_angstrom": {"Ge89": [0.44, 0.1, -0.46], "Si102": [-1.27, -1.76, -0.12], "Si98": [-1.3, 1.83, -0.11], "Si112": [1.52, 0.16, 1.75], "O161": [0.43, 0.55, 2.95], "Ge91": [2.39, -1.62, -1.9], "Si85": [2.39, 1.68, -1.88], "Si80": [0.19, 0.0, -3.69], "Si111": [-2.65, -1.9, 1.81], "Si120": [-2.66, 1.9, 1.82], "Si107": [-0.11, -3.79, -0.07], "Si109": [2.7, -1.89, 1.9], "Si88": [-2.73, 1.87, -1.97], "Si92": [-2.72, -1.89, -1.97], "Ge106": [-0.12, 3.9, -0.12], "Si119": [2.93, 2.01, 1.74], "Si137": [-0.2, 1.91, 3.55], "Si100": [4.0, -1.88, -0.06], "Si82": [-1.32, 1.8, -3.86], "Si74": [-1.33, -1.8, -3.87], "Si94": [1.36, -3.81, -1.91], "Si90": [1.39, 3.83, -1.97], "Si97": [4.1, 1.91, -0.22], "Si79": [3.86, 1.84, -3.78], "Si73": [3.92, -1.9, -3.81], "Si64": [1.22, -0.01, -5.81]}}, "change of HSE06's formation energy in a cell of twice the area, eV": 0.03}], "HSE06's levels beyond that range, without the electronic search, eV": {"−3/−4": 1.51}, "agreement_of_the_functionals": {"formation_energies_of_one_sign": "6 of 6"}, "run_times": ["r²SCAN relaxation in our DFT code, 59 runs (230 to 231 atoms): 51 to 1,904 s each on 16 vCPUs (AMD EPYC, AMD EPYC 9755, Intel Xeon, Intel Xeon 6975P-C).", "search of the defect's forms with the learned potential PET-MAD, 2 runs (230 atoms): 347 to 361 s each on 16 vCPUs (AMD EPYC).", "r²SCAN single point with a search for lower states in our DFT code, 8 runs (230 to 231 atoms): 155 to 740 s each on 16 vCPUs (AMD EPYC, AMD EPYC 9755, Intel Xeon, Intel Xeon 6975P-C).", "r²SCAN rough single points on the proposed forms in our DFT code, 5 runs (230 atoms): 103 to 162 s each on 16 vCPUs (AMD EPYC 9755, Intel Xeon).", "relaxations with a learned potential, and not DFT, 14 runs (230 atoms): 4 to 14 s each on one shared H100.", "HSE06 relaxation in our DFT code, 10 runs (230 to 231 atoms): 279 to 2,348 s each on 16 vCPUs (AMD EPYC, AMD EPYC 9755, Intel Xeon).", "HSE06 single point with a search for lower states in our DFT code (231 atoms): 31 s on one H200.", "HSE06 single point with a search for lower states in our DFT code, 13 runs (230 atoms): 622 to 5,276 s each on 32 vCPUs (AMD EPYC, Intel Xeon).", "HISS single point with a search for lower states in our DFT code, 6 runs (230 atoms): 629 to 1,045 s each on 32 vCPUs (AMD EPYC, Intel Xeon).", "HISS single point with a search for lower states in our DFT code (231 atoms): 48 s on one H200.", "TASK single point with a search for lower states in our DFT code, 7 runs (230 to 231 atoms): 124 to 811 s each on 16 vCPUs (AMD EPYC, Intel Xeon).", "HSE06 relaxation in our DFT code (462 atoms): 39 s on one H200.", "HSE06 relaxation in our DFT code, 6 runs (461 atoms): 35 to 127 s each on one H100."]}